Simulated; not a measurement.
{"formula": "RbInVBr6", "space_group": "P-31c", "property": "relaxed structure and formation energy", "method": {"name": "r²SCAN+U+rVV10 (U = 1 eV on V)", "program": "dft", "known_error": "On oxides and halides with a U in our tests, it missed measured formation enthalpies by 0.03 eV per atom and volumes by 2% on average. Its competing phases and elements may have used any of our builds. Put on one zero, their energies agreed within 0.13 meV per atom in nine of ten, but about one magnetic run in fifty ended in another state."}, "notes": ["A learned potential took the relaxation's first steps, and DFT finished it. No distortion of lower symmetry was looked for, except any that an order of spins or orbitals brings, so the crystal may be unstable against one.", "The hull is built from a list of measured and predicted phases of these elements, in the same method. Most of those were relaxed by a learned potential and then loosely by DFT, which in a few left the potential's cell as it was.", "The energies of the metals with a U, and of O₂, F₂ and Cl₂, each have a shift that is fitted to measured formation enthalpies.", "The formation energy is relative to bcc Rb, fcc In, V's fitted energy and solid Br₂.", "Our list of phases has no other structure of this formula, so none was compared.", "Its gap is called direct or indirect in the zone of the magnetic cell, which is twice as large as the crystal's primitive cell and folds its bands.", "In our tests on five chlorides and bromides, the gap in r²SCAN with a U was up to 1.5 eV too narrow.", "r²SCAN+U+rVV10 can choose the wrong magnetic order, or give one to a crystal that really has none."], "structure": {"cell": {"a": 6.859, "c": 15.122}, "sites": [["Rb", "2b", 0, 0, 0], ["In", "2c", "1/3", "2/3", 0.25], ["V", "2d", "2/3", "1/3", 0.25], ["Br", "12i", 0.0055, 0.3676, 0.6491]], "relaxed_in": "r²SCAN+U+rVV10 (U = 1 eV on V)", "before_relaxation": {"source": "a calculated one from the Alexandria database", "space_group": "P-31c", "cell": {"a": 7.01, "c": 15.401}, "sites": [["Rb", "2b", 0, 0, 0], ["In", "2c", "1/3", "2/3", 0.25], ["V", "2d", "2/3", "1/3", 0.25], ["Br", "12i", 0.0147, 0.3772, 0.6514]]}}, "values": {"formation_energy_eV_per_atom": -1.29, "energy_above_hull_meV_per_atom": 25, "band_gap_eV": 1.93, "gap_is_direct": true, "least_direct_gap_eV": 1.93, "density_g_per_cm3": 3.94, "volume_Å3_per_atom": 34.23, "magnetic_order": "antiferromagnetic", "kind_of_order_is_decided_in_this_method": true, "net_moment_μB_per_formula_unit": 0.0, "dimensions_of_bonding": 3, "is_polar": false, "nearest_neighbours_Å": {"V–Br": 2.64, "In–Br": 2.69, "Rb–Br": 3.37}, "neighbours": {"Rb": "6 Br at 3.37 Å [RbBr₆ octahedron, angles 80 to 100°]", "In": "6 Br at 2.69 Å [InBr₆ octahedron, angles 83 to 95°]", "V": "6 Br at 2.64 Å [VBr₆ octahedron, angles 85 to 95°]", "Br": "1 V at 2.64 Å, 1 In at 2.69 Å (V–Br–In 96°) and 1 Rb at 3.37 Å"}, "shortest_distances_of_other_pairs_Å": {"In–V": 3.96}, "lowest_mixture_of_other_formulas": [{"formula": "Rb3In2Br9", "space_group": "P6_3/mmc", "share_of_atoms": 0.518, "formation_energy_eV_per_atom": -1.471, "structure_is_from": "Alexandria"}, {"formula": "VBr2", "space_group": "P-3m1", "share_of_atoms": 0.333, "formation_energy_eV_per_atom": -1.209, "structure_is_from": "the Materials Project"}, {"formula": "InBr3", "space_group": "C2/m", "share_of_atoms": 0.148, "formation_energy_eV_per_atom": -1.007, "structure_is_from": "the Materials Project"}], "energy_above_that_mixture_meV_per_atom": 25}, "notes_on_the_results": {"notes": ["Through its 6 Br, In shares edges with 3 V. Through its 6 Br, V shares edges with 3 In. That count leaves out Rb.", "Occupations of the d shells' natural orbitals, out of 1 for each spin, with U = 1 eV on V: V, majority 0.98 × 3, 0.17 × 2 and minority 0.13 × 2, 0.03 × 3."]}, "run_times": {"relaxation_and_ground_state": ["The learned potential PET-OMat, first guess at the structure, which DFT may not use (18 atoms): 7 s on 4 vCPUs (Intel Xeon).", "r²SCAN+U+rVV10 single point, 10 runs (spin-polarised): from 7 s (18 atoms, 32 k-points) to 58 s (36 atoms, 54 k-points) on 16 vCPUs, summing to 3.4 min.", "r²SCAN+U+rVV10 relaxation (18 atoms, 32 k-points, spin-polarised, 7 steps): 30 s on 16 vCPUs (Intel Xeon).", "r²SCAN+U+rVV10 single point (18 atoms, 32 k-points, light settings): 45 s on 4 vCPUs (Intel Xeon).", "r²SCAN+U+rVV10 single point with band energies, 2 runs (36 atoms, 54 k-points, spin-polarised): 92 s (bands at 24 k-points) and 2.9 min (bands at 62 k-points) on 16 vCPUs (Intel Xeon).", "Together these used 2.3 vCPU-hours."]}}